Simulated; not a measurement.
{"formula": "Cu3ScO6", "space_group": "Cmmm", "property": "band gap and magnetic moments under pressure", "method": {"name": "r²SCAN, from cells of slightly less and more volume with the shape and atoms relaxed, at 0 K", "program": "dft", "known_error": "In our tests of r²SCAN on nine mostly stiff crystals without moments, the gap's dE/d ln V was on average 1.0 eV from the measured one and its dE/dP 7 meV per GPa, though a soft crystal's error per GPa can be many times that, and those tests say nothing of a magnet's slopes."}, "notes": ["The remaining notes are on the crystal's structure and ground state.", "r²SCAN can choose the wrong magnetic order, or give one to a crystal that really has none."], "caution": "Some of these results are doubtful; see the notes after them.", "values": {"gap_slope_with_pressure_meV_per_GPa": -0.5, "gap_slope_with_log_volume_eV": 0.09, "least_direct_gap_slope_with_log_volume_eV": 0.2, "log_moment_slope_with_log_volume": 0.0, "hydrostatic_bulk_modulus_GPa": 192}, "structure": {"cell": {"a": 6.753, "b": 9.57, "c": 3.137}, "sites": [["Cu", "2a", 0, 0, 0], ["Cu", "4f", 0.25, 0.25, 0.5], ["Sc", "2b", 0.5, 0, 0], ["O", "4j", 0, 0.3525, 0.5], ["O", "8p", 0.1984, 0.1263, 0]], "relaxed_in": "r²SCAN", "starting_structure": "a calculated one from the Alexandria database"}, "ground_state": {"method": "r²SCAN", "program": "dft", "energy_above_hull_meV_per_atom": 51, "band_gap_eV": 0.47, "magnetic_order": "antiferromagnetic"}, "notes_on_the_results": {"notes": ["With 2% less and more volume (steps of 0.02 in ln V), and the shape and atoms relaxed, in the same magnetic order, the pressure changes by +4.02 and −3.67 GPa, which is a bulk modulus of 192 GPa. Each 1% of volume changes a by 0.29%, b by 0.26% and c by 0.46%.", "The r²SCAN gap changes by −2 meV when squeezed and by +2 meV when stretched, so dE/d ln V is 0.09 eV and dE/dP is −0.5 meV per GPa.", "The least direct gap changes by −4 meV when squeezed and by +4 meV when stretched, so its dE/d ln V is 0.20 eV and its dE/dP is −1.0 meV per GPa.", "The integral of the spin density's size, which is 0.32 μB per atom, changes by 0.00% when squeezed and by −0.01% when stretched, so d ln m/d ln V is 0.00.", "A slope of under 1 eV in the volume is within the method's error, so even its sign is unsure.", "The remaining notes are on the crystal's structure and ground state.", "Without a U, the gap in r²SCAN of a compound with moments on an open d shell can be several times too narrow."]}, "run_times": {"this_property": ["r²SCAN relaxation in a fixed cell, 6 runs (20 atoms, 192 k-points, spin-polarised): from 18 s (1 step) to 28 s (4 steps) on 16 vCPUs (AMD EPYC), summing to 2.3 min.", "r²SCAN single point with band energies, 3 runs (20 atoms, 192 k-points, bands at 57 k-points, spin-polarised): 16 to 19 s each on 16 vCPUs (AMD EPYC), summing to 52 s.", "Together these used 50 vCPU-minutes."]}}